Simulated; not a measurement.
{"material": "amorphous Y₀.₆Al₀.₄O₁.₅ on SiGe", "family": "amorphous insulators on silicon, germanium and other cubic channels", "design": {"channel": "SiGe", "host": "Y", "guest": "Al", "share": 0.4, "nitrogen": 0}, "what": "one cell of amorphous Y₀.₆Al₀.₄O₁.₅", "formula": "Al17Y25O63", "method": "Quenched from the melt with the learned potential PET-MAD, which also gave the vibrations, and relaxed with its cell in r²SCAN (our DFT code). The gap with vibrations is from one snapshot, so its difference from the gap at rest is noisy. A gap is at Γ. It passes over one filled level for every 20 anions, and up to as many empty ones that are spread over fewer than ten atoms. The optical permittivity is from r²SCAN in VASP.", "check_against_measurements": {"summary": "This method failed its check, against internal photoemission from one group on 12 channels and photoemission from seven groups on silicon. Between channels, a change in the insulator's conduction edge over the channel's valence edge was 0.68 eV off (root mean square), where 0.5 was allowed and predicting no change gives 0.70. A change of insulator was 0.69 eV off for electrons, against 0.64, and 0.87 for holes, against 0.92. Without silica, both were about twice as far off as predicting no change. Against internal photoemission, the conduction edges of insulators other than silica lay 0.5 eV too low on silicon, on average, and 0.5 eV too high on germanium. Barriers for holes were 0.7 eV too high on average, and Al₂O₃'s and HfO₂'s on silicon 0.9 to 2.3 eV too high. Nine of the alloy channels weren't compared, SiGe among them. The channel's gap, which the barrier for electrons subtracts, is unchecked, as are the density, the permittivity and the bonds.", "properties": {}}, "caveats": ["By our own rule, a cell is partly crystallised if its cations' strongest Bragg peak is over half a perfect crystal's. Glassy ones have 0.15 to 0.4 of it, and some lie between.", "The hybrid's gaps of these glasses can miss those of real films by about 2 eV either way. Silica's is 9.9 eV against a measured 8.9 (Afanas'ev and Stesmans, 2000)."], "quench_ps": 13.8, "partly_crystallised": false, "density_g_cm3": 4.258, "optical_permittivity_zz": 3.352, "gap_ev": {"r2scan": 4.242, "hse06": 5.248, "dielectric_dependent_pbe0": 6.423, "dielectric_dependent_pbe0_with_vibrations": 6.184}, "cations": {"Al": {"anions_around": 4.235, "median_bond_angstrom": 1.781}, "Y": {"anions_around": 6.44, "median_bond_angstrom": 2.296}}, "largest_force_left_ev_angstrom": 0.01, "structure_from_learned_potential": {"lattice_angstrom": [[11.286, 0.0, 0.0], [0.0, 11.286, 0.0], [0.0, 0.0, 11.286]], "sites_fractional": [["O", 0.2587, 0.2903, 0.5699], ["O", 0.8806, 0.7283, 0.1635], ["O", 0.0398, 0.9855, 0.6872], ["O", 0.1004, 0.7476, 0.2502], ["O", 0.352, 0.1968, 0.3727], ["O", 0.1103, 0.6138, 0.7854], ["Y", 0.6454, 0.7424, 0.7378], ["Y", 0.2174, 0.8498, 0.1244], ["Y", 0.7569, 0.1753, 0.5398], ["O", 0.4868, 0.371, 0.2407], ["Y", 0.0299, 0.3368, 0.9231], ["O", 0.5383, 0.594, 0.6695], ["O", 0.4072, 0.6923, 0.8703], ["Y", 0.0421, 0.7888, 0.8468], ["Y", 0.3629, 0.6713, 0.6514], ["O", 0.8238, 0.0967, 0.7367], ["Al", 0.5492, 0.4406, 0.6446], ["Y", 0.2587, 0.5706, 0.9177], ["O", 0.8432, 0.1291, 0.0997], ["O", 0.0435, 0.7664, 0.5105], ["Al", 0.5687, 0.475, 0.1397], ["Al", 0.5498, 0.7934, 0.1902], ["Y", 0.3625, 0.8797, 0.861], ["O", 0.2815, 0.9436, 0.2819], ["O", 0.1681, 0.0872, 0.4928], ["O", 0.5165, 0.8377, 0.3343], ["Al", 0.3774, 0.8815, 0.3886], ["O", 0.4351, 0.7962, 0.0797], ["O", 0.6881, 0.7844, 0.5574], ["O", 0.6073, 0.1938, 0.389], ["Al", 0.3898, 0.1688, 0.0594], ["O", 0.5087, 0.3535, 0.7651], ["O", 0.4236, 0.5358, 0.0648], ["O", 0.5101, 0.138, 0.1551], ["Y", 0.0808, 0.1759, 0.6597], ["O", 0.2786, 0.2207, 0.1511], ["Al", 0.6829, 0.0746, 0.7975], ["O", 0.4807, 0.8681, 0.706], ["O", 0.7835, 0.5903, 0.7271], ["Al", 0.3153, 0.1433, 0.5166], ["O", 0.3019, 0.4847, 0.7532], ["O", 0.6706, 0.8872, 0.1548], ["O", 0.0177, 0.5152, 0.5653], ["Y", 0.7836, 0.5191, 0.9169], ["Y", 0.6422, 0.3928, 0.4032], ["Al", 0.958, 0.0192, 0.1056], ["Al", 0.4709, 0.0079, 0.6377], ["O", 0.159, 0.701, 0.0166], ["O", 0.2999, 0.7688, 0.4678], ["O", 0.179, 0.9092, 0.9271], ["Y", 0.1383, 0.634, 0.412], ["O", 0.0364, 0.2584, 0.2628], ["Al", 0.8848, 0.9685, 0.6702], ["Y", 0.664, 0.0604, 0.0616], ["O", 0.672, 0.9492, 0.8957], ["O", 0.8282, 0.9965, 0.5228], ["O", 0.108, 0.363, 0.7458], ["O", 0.6322, 0.1795, 0.9044], ["O", 0.1125, 0.0551, 0.096], ["O", 0.8648, 0.8246, 0.7295], ["O", 0.9113, 0.4334, 0.0565], ["O", 0.9804, 0.5317, 0.2969], ["Y", 0.3188, 0.2934, 0.7732], ["Al", 0.1837, 0.0603, 0.9574], ["O", 0.6416, 0.678, 0.9364], ["O", 0.2318, 0.4467, 0.3516], ["O", 0.4653, 0.4232, 0.5093], ["O", 0.6249, 0.419, 0.9991], ["Y", 0.8541, 0.4283, 0.6508], ["O", 0.342, 0.048, 0.9782], ["Al", 0.311, 0.4153, 0.4863], ["Y", 0.7868, 0.8035, 0.0058], ["O", 0.6788, 0.357, 0.5986], ["Y", 0.0021, 0.3711, 0.4131], ["O", 0.9684, 0.9638, 0.2507], ["O", 0.6063, 0.0771, 0.6588], ["O", 0.9403, 0.2614, 0.5729], ["Y", 0.8558, 0.302, 0.19], ["Y", 0.1725, 0.1189, 0.2818], ["O", 0.8679, 0.3712, 0.8295], ["O", 0.9359, 0.9199, 0.9891], ["Al", 0.142, 0.5039, 0.6788], ["O", 0.9118, 0.6636, 0.9458], ["Y", 0.1664, 0.8972, 0.5653], ["O", 0.7054, 0.4401, 0.2204], ["O", 0.1464, 0.177, 0.8652], ["O", 0.8437, 0.7757, 0.3778], ["O", 0.4096, 0.2855, 0.9599], ["O", 0.2443, 0.5444, 0.5557], ["Y", 0.0198, 0.5963, 0.1032], ["Al", 0.4856, 0.2134, 0.2936], ["Y", 0.7908, 0.6037, 0.2856], ["Al", 0.9567, 0.8137, 0.2738], ["O", 0.2424, 0.8153, 0.7201], ["Al", 0.4958, 0.6657, 0.0005], ["Y", 0.867, 0.6953, 0.565], ["O", 0.5983, 0.6413, 0.1748], ["O", 0.7737, 0.5406, 0.4638], ["O", 0.8208, 0.3017, 0.3809], ["Y", 0.2958, 0.4064, 0.1727], ["Al", 0.5553, 0.315, 0.9072], ["O", 0.4042, 0.9954, 0.4958], ["Y", 0.7011, 0.8962, 0.4169], ["O", 0.1604, 0.4467, 0.0335], ["O", 0.3531, 0.1097, 0.6774]]}, "structure_after_r2scan": {"lattice_angstrom": [[11.126, 0.418, -0.145], [0.418, 11.31, 0.26], [-0.145, 0.26, 11.459]], "sites_fractional": [["O", 0.2754, 0.2739, 0.5675], ["O", 0.8971, 0.7458, 0.1628], ["O", 0.0216, 0.0362, 0.6759], ["O", 0.1119, 0.7062, 0.2515], ["O", 0.342, 0.1863, 0.3545], ["O", 0.1652, 0.6091, 0.7864], ["Y", 0.6371, 0.7416, 0.7309], ["Y", 0.2154, 0.8223, 0.1363], ["Y", 0.7774, 0.1913, 0.5193], ["O", 0.4797, 0.3433, 0.2493], ["Y", 0.0322, 0.3251, 0.9231], ["O", 0.53, 0.5858, 0.677], ["O", 0.4044, 0.6856, 0.8861], ["Y", 0.0649, 0.7677, 0.8461], ["Y", 0.349, 0.6798, 0.6838], ["O", 0.7744, 0.0761, 0.7052], ["Al", 0.5598, 0.4332, 0.6558], ["Y", 0.2932, 0.5319, 0.9465], ["O", 0.8509, 0.1535, 0.1701], ["O", 0.0388, 0.8029, 0.4433], ["Al", 0.5557, 0.4227, 0.1397], ["Al", 0.5374, 0.8299, 0.1846], ["Y", 0.3506, 0.8798, 0.8792], ["O", 0.2792, 0.9208, 0.2871], ["O", 0.1616, 0.0777, 0.4697], ["O", 0.5131, 0.8263, 0.3356], ["Al", 0.3773, 0.8704, 0.4035], ["O", 0.4201, 0.8104, 0.0764], ["O", 0.6951, 0.8297, 0.5717], ["O", 0.6189, 0.1418, 0.3939], ["Al", 0.4013, 0.1502, 0.0555], ["O", 0.5443, 0.3447, 0.7823], ["O", 0.4605, 0.5324, 0.0664], ["O", 0.5041, 0.119, 0.1702], ["Y", 0.1062, 0.1944, 0.6588], ["O", 0.2553, 0.1572, 0.1118], ["Al", 0.6588, 0.0464, 0.7985], ["O", 0.4542, 0.8451, 0.7077], ["O", 0.8048, 0.6092, 0.7125], ["Al", 0.3059, 0.1293, 0.4993], ["O", 0.3005, 0.4097, 0.8002], ["O", 0.6575, 0.9196, 0.1685], ["O", 0.0034, 0.5502, 0.5163], ["Y", 0.8004, 0.5356, 0.8981], ["Y", 0.6405, 0.4347, 0.4101], ["Al", 0.9474, 0.0495, 0.0974], ["Al", 0.4399, 0.9864, 0.6436], ["O", 0.17, 0.6878, 0.0112], ["O", 0.2982, 0.7731, 0.4988], ["O", 0.1772, 0.9356, 0.9743], ["Y", 0.1583, 0.6405, 0.4327], ["O", 0.0862, 0.2751, 0.2736], ["Al", 0.882, 0.9759, 0.6495], ["Y", 0.6909, 0.0896, 0.0966], ["O", 0.6662, 0.8971, 0.8516], ["O", 0.8425, 0.0089, 0.4981], ["O", 0.0672, 0.3856, 0.7273], ["O", 0.6378, 0.1425, 0.9161], ["O", 0.0401, 0.1429, 0.0225], ["O", 0.9488, 0.8282, 0.6792], ["O", 0.92, 0.4434, 0.0352], ["O", 0.928, 0.5073, 0.2568], ["Y", 0.3728, 0.2216, 0.788], ["Al", 0.1878, 0.0931, 0.9736], ["O", 0.647, 0.6601, 0.9223], ["O", 0.2309, 0.453, 0.3732], ["O", 0.4734, 0.4119, 0.5218], ["O", 0.6581, 0.3424, 0.0461], ["Y", 0.8771, 0.436, 0.6503], ["O", 0.3652, 0.065, 0.9367], ["Al", 0.3181, 0.4089, 0.5032], ["Y", 0.7652, 0.8105, 0.014], ["O", 0.6971, 0.3705, 0.5946], ["Y", 0.9995, 0.3894, 0.4013], ["O", 0.0293, 0.9502, 0.2073], ["O", 0.5242, 0.0851, 0.7143], ["O", 0.9517, 0.2761, 0.5553], ["Y", 0.8343, 0.3489, 0.1798], ["Y", 0.155, 0.0856, 0.2797], ["O", 0.8597, 0.3673, 0.8265], ["O", 0.8445, 0.9791, 0.0164], ["Al", 0.1824, 0.4777, 0.7135], ["O", 0.9145, 0.6822, 0.9405], ["Y", 0.13, 0.9093, 0.577], ["O", 0.6723, 0.4776, 0.2224], ["O", 0.1764, 0.1927, 0.8476], ["O", 0.8266, 0.804, 0.3588], ["O", 0.4357, 0.2805, 0.9791], ["O", 0.2573, 0.5283, 0.5869], ["Y", 0.023, 0.5941, 0.1035], ["Al", 0.493, 0.1902, 0.3047], ["Y", 0.7693, 0.6416, 0.2678], ["Al", 0.9745, 0.814, 0.2862], ["O", 0.2166, 0.832, 0.7426], ["Al", 0.5154, 0.6693, 0.0113], ["Y", 0.8665, 0.7153, 0.5404], ["O", 0.6211, 0.704, 0.1333], ["O", 0.742, 0.5814, 0.4461], ["O", 0.8077, 0.323, 0.3712], ["Y", 0.2521, 0.3438, 0.2165], ["Al", 0.5836, 0.2913, 0.9222], ["O", 0.4198, 0.9927, 0.4895], ["Y", 0.6827, 0.9335, 0.41], ["O", 0.1709, 0.4349, 0.0585], ["O", 0.2981, 0.0679, 0.6594]]}, "run_times": ["r²SCAN and HSE06 on the channel's crystal in our DFT code (8 atoms): 40 s on 16 vCPUs (AMD EPYC).", "melt, quench and vibrations of the glass with PET-MAD, 6 runs (105 atoms): 1,989 to 2,184 s each on 4 vCPUs (AMD EPYC).", "r²SCAN relaxation of the glass in our DFT code, 6 runs (105 atoms): 94 to 702 s each on 16 vCPUs (AMD EPYC, Intel Xeon).", "levels of the glass in our DFT code, once with HSE06 and twice with dielectric-dependent PBE0, 6 runs (105 atoms): 182 to 399 s each on 16 vCPUs (AMD EPYC, Intel Xeon).", "melt and quench of the insulator on the channel with PET-MAD, 10 runs (229 atoms): 606 to 3,458 s each on 16 vCPUs (AMD EPYC, Intel Xeon).", "r²SCAN relaxation of the stack in our DFT code, 10 runs (229 atoms): 136 to 400 s each on 16 vCPUs (AMD EPYC, Intel Xeon)."]}